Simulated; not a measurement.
{"property": "XPS core-level shifts at a defect", "host": "4H-SiC", "formula": "SiC", "space_group": "P6_3mc", "defect": "C on a site of Si next to P on a site of Si", "symbol": "C_Si–P_Si(-1)", "charge": -1, "series": ["Core-level shifts of P in 4H-SiC", "Core-level shifts of the host's atoms around a guest on a site of Si next to C on a site of Si in 4H-SiC"], "method": "Every value is calculated by DFT, and not measured, in the plane-wave PAW program VASP 6.6.1. The cell has 160 sites, on a lattice from r²SCAN in our DFT code, with one mean-value k-point, a cutoff of 410 eV and the PAW files C, P_GW and Si_GW. The start is the lowest state of this charge in an earlier search of many sites, shapes and spins, in r²SCAN and HSE06. Its relaxation is in the meta-GGA r²SCAN, as a closed shell. That state's bonds, charges and core levels are used to choose at most three atoms, within 5.5 Å of the defect. On that structure, r²SCAN, the screened hybrid HSE06 and the GGA PBEsol give each one's binding energy as the difference of two total energies (ΔSCF), without and with a whole core hole. Its electron leaves the cell, the valence electrons relax, and the atoms and the other core electrons are held. The hole has no spin, and there is no spin–orbit coupling. Such an energy holds a constant of the PAW file, so only its shift is given, from a reference in the same supercell. Our own code aligns each cell with the perfect one by its far atoms' core levels, and takes out the potential of a charged defect's images, as Kumagai and Oba's point charges (Phys. Rev. B 89, 195205) in the crystal's calculated static permittivity. Bader charges are from critic2, with the smooth valence density summed in the whole density's basins, so they can differ from all-electron ones. The warm-ups start from neutral atoms' density, which in a charged cell draws a harmless warning from VASP's mixer (BRMIX).", "definitions": "A positive shift is to a higher binding energy. It's that between two peaks of one sample, with one Fermi level, in the limit of few defects. A defect that moves the Fermi level also moves all the peaks together, which isn't counted. A charged defect's own potential is counted, with no screening by free carriers or by a nearby defect of the other sign. The initial-state part is from the Kohn–Sham core level in the ground state, and the screening part is the rest, which is negative where the electrons screen the hole better than at the reference. The final state is the one that an SCF with a closed shell reached, and there are no satellites, widths or intensities. Few atoms lie beside a dilute defect, so a shift doesn't show that its peak could be seen. A small v is a vacancy.", "lab_check": "This method missed its lab check, whose mark was a mean miss of 25%. On 36 shifts of a host's atom with one or two known bonds changed, r²SCAN's mean miss was 0.63 eV, or 56% of the measured shifts' mean size (59% in HSE06 and 52% in PBEsol). Of the 34 that were measured at 0.3 eV or more, it gave 33 the right sign and 1 almost no shift, but it gave the smaller shift of Si–H in silicon the wrong sign. All are lines of O, C, Si, Ge or As, so no metal's line was checked, and none was measured at a lone defect in a bulk crystal. They are of the same bond at a surface, at an interface or in a film, where its strain, screening and charge differ. Our shift was too large in 13 of the 14 where our defect was charged (mostly O–H), and too small in 15 of the 22 where it was neutral. On 6 shifts between two forms of a guest, mostly in heavily doped or implanted samples, r²SCAN's mean miss was 2.55 eV (89%), with every sign right. Most of that miss is from two shifts in SiO₂ between forms of opposite charge, which it made about 2.5 times too large.", "known_error": "In our tests in r²SCAN, a cell about twice as large moved 35 shifts at 16 charged defects by a mean 0.02 eV (1.5% of their mean size) and at most 0.08, and 12 shifts at 6 neutral ones by a mean 0.04 eV (6%) and at most 0.15, at a deep defect in silicon. A cutoff of 600 eV with harder PAW files for the light elements moved 20 shifts by a mean 0.01 eV (0.7%). Like atoms' core levels in the perfect cells differ by up to 0.04 eV, and mostly by under 0.01, so a shift of under 0.1 eV means little. Searching 61 defects again, with three times the random moves, found a lower state at 7 of their 183 stable charges (4%).", "notes": ["In our tests on a few gas molecules, the frozen core of this PAW file for P made P 2p shifts about 8% larger than all-electron ΔSCF's in PySCF."], "lines": [{"line": "P 2p", "atom": "P2", "which": "the defect's own P", "neighbours_in_r²SCAN": "4 C at 1.70 to 1.84 Å", "Bader_charge_in_r²SCAN_e": 2.44, "against": "the line of P_Si(+1) in the same crystal", "shift_eV": {"r²SCAN": -1.3, "HSE06": -1.3, "PBEsol": -1.26}, "agreement_between_methods": "The three methods agree on the sign. They span 0.04 eV, or 3% of their mean size.", "parts_in_r²SCAN_eV": {"initial_state": -1.31, "screening": 0.01}, "alignment_and_images_included_in_r²SCAN_eV": -0.73, "reference_sites_in_r²SCAN": [{"neighbours": "4 C at 1.82 Å", "Bader_charge_e": 2.33}]}, {"line": "C 1s", "atom": "C1", "which": "part of the defect itself, on no site of C's own or sharing one", "neighbours_in_r²SCAN": "3 C at 1.60 to 1.61 Å", "Bader_charge_in_r²SCAN_e": -0.29, "against": "the mean line of C's sites in the perfect crystal", "shift_eV": {"r²SCAN": 0.73, "HSE06": 0.68, "PBEsol": 0.78}, "agreement_between_methods": "The three methods agree on the sign. They span 0.10 eV, or 14% of their mean size.", "parts_in_r²SCAN_eV": {"initial_state": 1.32, "screening": -0.59}, "alignment_and_images_included_in_r²SCAN_eV": -0.39, "reference_sites_in_r²SCAN": [{"share": 0.5, "neighbours": "4 Si at 1.88 to 1.90 Å", "Bader_charge_e": -2.73, "shift_from_the_mean_eV": -0.03}, {"share": 0.5, "neighbours": "4 Si at 1.89 Å", "Bader_charge_e": -2.73, "shift_from_the_mean_eV": 0.03}]}, {"line": "C 1s", "atom": "C6", "which": "of the C at and around the defect, the one with the largest negative initial-state shift, which is on or near a site of its own, 1.7 Å from the nearest part of the defect", "neighbours_in_r²SCAN": "1 P at 1.70 Å and 2 Si at 1.81 to 1.82 Å", "Bader_charge_in_r²SCAN_e": -2.46, "against": "the line of C on the same kind of site in the perfect crystal", "shift_eV": {"r²SCAN": -1.37, "HSE06": -1.41, "PBEsol": -1.28}, "shift_from_the_mean_line_of_all_its_sites_eV": {"r²SCAN": -1.39, "HSE06": -1.44, "PBEsol": -1.31}, "agreement_between_methods": "The three methods agree on the sign. They span 0.13 eV, or 10% of their mean size.", "parts_in_r²SCAN_eV": {"initial_state": -1.25, "screening": -0.12}, "alignment_and_images_included_in_r²SCAN_eV": -0.39, "reference_sites_in_r²SCAN": [{"is_this_atom's": true, "share": 0.5, "neighbours": "4 Si at 1.88 to 1.90 Å", "Bader_charge_e": -2.73, "shift_from_the_mean_eV": -0.03}, {"share": 0.5, "neighbours": "4 Si at 1.89 Å", "Bader_charge_e": -2.73, "shift_from_the_mean_eV": 0.03}]}], "structure_in_r²SCAN": {"shape": "One C lies 0.80 Å from a 4-fold site of Si, with 3 C at 1.60 to 1.61 Å. One P lies on a 4-fold site of Si, with 4 C at 1.70 to 1.84 Å. Those two atoms are 3.77 Å apart. The site of Si that holds C is of kind 1 of 2, which has 4 C at 1.88 to 1.89 Å in the perfect crystal. The site of Si that holds P is of kind 1 of 2, which has 4 C at 1.88 to 1.89 Å in the perfect crystal.", "largest_force_eV_per_Å": 0.01, "triplet_above_the_closed_shell_at_this_structure_and_k_point_eV": 1.2, "nearest_and_most_shifted_atoms": {"columns": "atom, x, y and z (Å from the defect's middle), Bader charge (e), and initial-state shift (eV; C 1s, P 2p and Si 2p) from its own site in the perfect crystal, or for one of the defect's own atoms from its reference", "rows": ["C1 0.748 1.724 0.155 -0.29 +1.32", "P2 -0.748 -1.724 -0.154 +2.44 -1.31", "C3 -0.633 1.844 -0.654 -2.06 +0.13", "C4 0.749 1.049 1.611 -2.07 +0.10", "C5 2.130 1.849 -0.656 -2.05 +0.10", "C6 0.682 -1.061 -0.797 -2.46 -1.25", "C7 -2.265 -0.860 -0.720 -2.49 +0.36", "C8 -0.836 -3.472 -0.717 -2.51 +0.22", "C9 -0.792 -1.704 1.685 -2.48 +0.37", "Si10 -0.720 3.615 -0.078 +2.73 -0.61", "Si11 0.745 2.776 2.324 +2.72 -0.59", "Si12 2.219 3.623 -0.084 +2.73 -0.57", "C13 2.302 3.676 1.792 -2.77 -0.56", "Si14 2.237 -1.723 -0.136 +2.76 -0.66", "Si15 0.728 -0.846 -2.599 +2.75 -0.64", "C16 -0.812 3.673 1.797 -2.77 -0.56"]}, "references": {"P_Si(+1)": "One P lies on a 4-fold site of Si, with 4 C at 1.82 Å. The site of Si that holds P is of kind 1 of 2, which has 4 C at 1.88 to 1.89 Å in the perfect crystal."}, "primitive_cell_Å": ["3.0779 0.0000 0.0000", "-1.5390 2.6655 0.0000", "0.0000 0.0000 10.0772"], "supercell_matrix": [[0, 4, 0], [2, -1, -1], [-5, -2, 0]], "nearest_image_Å": 12.3}, "run_times": ["r²SCAN relaxation in VASP, with core levels and a triplet's single point, 2 runs (160 atoms): 224 to 538 s each on 16 vCPUs (AMD EPYC, Intel Xeon).", "r²SCAN relaxation of the perfect cell in VASP, with core levels and Bader charges (160 atoms): 369 s on 16 vCPUs (AMD EPYC).", "r²SCAN single point in VASP, and its Bader charges in critic2, 3 runs (160 atoms): 228 to 301 s each on 16 vCPUs (AMD EPYC, Intel Xeon).", "r²SCAN single points without a core hole and with each, in VASP, from a semilocal warm-up, 3 runs (160 atoms): 296 to 1,402 s each on 16 vCPUs (AMD EPYC).", "HSE06 single point without a core hole, in VASP, from a semilocal warm-up, 3 runs (160 atoms): 537 to 703 s each on 16 vCPUs (AMD EPYC).", "HSE06 single point with a core hole, in VASP, from a semilocal warm-up, 6 runs (160 atoms): 353 to 785 s each on 16 vCPUs (AMD EPYC, Intel Xeon).", "PBEsol single points without a core hole and with each, in VASP, from a semilocal warm-up, 3 runs (160 atoms): 174 to 249 s each on 16 vCPUs (AMD EPYC).", "PBEsol single point without a core hole, in VASP, from a semilocal warm-up (160 atoms): 72 s on 16 vCPUs (AMD EPYC)."]}